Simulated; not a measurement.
{"formula": "BaGaNpO6", "space_group": "P312", "property": "refractive index and optical absorption", "method": {"name": "r²SCAN by independent particles, moved to HSE06's gap, without excitons, local fields, phonons or spin–orbit coupling", "program": "dft", "known_error": "In our tests on 54 crystals with direct gaps over 1.2 eV, it missed the refractive index measured below the gap by 3% on average, while Abbe numbers were about a quarter too high, and absorption near the edge was often only half the measured."}, "notes": ["The onsets share the error of HSE06's gap. In our three tests on gaps that end in an empty f level, HSE06 without spin–orbit coupling lay 0 to 1.1 eV above the measured optical gap.", "The remaining notes are on the crystal's structure and ground state.", "Where empty 5f levels set the gap, that in r²SCAN can be far narrower than a hybrid functional's, and we haven't tested it against measurement.", "With spin–orbit coupling a gap in r²SCAN is usually too narrow, so it needn't be nearer the real one than the gap without."], "caution": "Some of these results are doubtful; see the notes after them.", "values": {"refractive_index_at_long_wavelengths": 2.02, "electronic_permittivity": 4.09, "refractive_index_at_589_nm": 2.1, "refractive_index_at_589_nm_by_polarisation": {"across c": 2.14, "along c": 2.02}, "birefringence_at_long_wavelengths": 0.104, "birefringence_at_589_nm": 0.124, "abbe_number": 16, "onset_of_direct_absorption_at_1_per_μm_eV": 3.03, "onset_above_band_gap_eV": 0.13, "onset_of_direct_absorption_at_10_per_μm_eV": 3.94, "direct_absorption_at_589_nm_per_μm": 0, "efficiency_of_an_ideal_solar_cell_0.5_μm_thick_by_direct_absorption_percent": 3.5}, "structure": {"cell": {"a": 5.323, "c": 5.817}, "sites": [["Ba", "1a", 0, 0, 0], ["Ga", "1d", "1/3", "2/3", 0.5], ["Np", "1f", "2/3", "1/3", 0.5], ["O", "6l", 0.0033, 0.3805, 0.6923]], "relaxed_in": "r²SCAN", "starting_structure": "a calculated one from the Alexandria database"}, "ground_state": {"method": "r²SCAN", "program": "dft", "energy_above_hull_meV_per_atom": 158, "magnetic_order": "none"}, "notes_on_the_results": {"notes": ["Every transition is moved up by 1.62 eV, which makes the least direct gap 2.96 eV, as in HSE06. The band gap in HSE06 is 2.90 eV, and without phonons nothing is absorbed between the two.", "The transition across r²SCAN's least direct gap, at Γ, is forbidden or nearly so: its Kane energy 2|p|²/m is under 0.01 eV. No transition at that point up to 3.0 eV higher has a mean Kane energy of 1 eV.", "The polarisations' onsets lie close together: their spread, from where one reaches 1 per μm to where all do, is 0.02 eV.", "Up to 10 eV, the mean ε₂, smoothed by 0.1 eV, has 7 peaks, of which the lowest in energy and the most prominent are 0.46 at 3.2 eV, 4.9 at 4.6 eV, 5.0 at 7.2 eV and 4.0 at 8.4 eV.", "Sunlight (AM1.5G) offers 2.4 mA/cm² above the band gap of 2.90 eV, of which a film 500 nm thick on a mirror, with no reflection at its front, absorbs 1.5 by direct transitions. With only the radiative loss of a perfect absorber with that gap, a film's efficiency would be 3.5%. That is as uncertain as the absorption near the edge.", "The shift exceeds the gap that it corrects, so the strength of the absorption near the edge is uncertain. With an empty 5f shell, the real absorption can begin far under HSE06's gap. UO₃'s begins about 1 eV under it (Wei et al., Chem. Sci. 16, 6744, 2025), and uranyl salts absorb from 2.5 eV (Skrodzki et al., Sci. Rep. 8, 11629, 2018), though our HSE06 gives UO₂F₂ a gap of 5.0 eV. If p, d or f levels of Np form a band edge, spin–orbit coupling mixes them, which can brighten a weak or forbidden transition, though not one that parity forbids. r²SCAN misplaces the f levels of Np, so the transitions from or to them are unreliable.", "Spin–orbit coupling, which is left out, narrows the least direct gap by 0.29 eV, and may move the onsets by as much. The Abbe number would be lower, with the edge so near to blue light."]}, "run_times": {"this_property": ["HSE06 single point with band energies (9 atoms, 5×5×5 k-mesh, bands at 4 k-points): 84 s on 16 vCPUs (Intel Xeon).", "r²SCAN single point with independent-particle optics, 2 runs (9 atoms, 150 k-points): 29 s (1 k-point for the optics, 30 empty bands) and 24 min (47 empty bands, k·p interpolation between the k-points) on 4 vCPUs (Intel Xeon).", "Together these used 2.0 vCPU-hours."]}}